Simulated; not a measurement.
{"formula": "CsIrHF6", "space_group": "P1", "property": "band gap", "method": {"name": "HSE06, without phonons or spin–orbit coupling", "program": "The DFT code (and the DFT code for the ground state's spin–orbit coupling)", "known_error": "In our one test on a magnet of a 4d or 5d metal HSE06's gap was about 2 eV wider than the measured one, and in 44 magnetic insulators of 3d metals it missed by 0.7 eV on average."}, "notes": ["Spin–orbit coupling, which is left out, may change this gap.", "An atomic sphere holds only a third to three quarters of a 4d or 5d ion's spin.", "Coordinates of k are in the reciprocal axes of the conventional cell.", "The remaining notes are on the crystal's structure and ground state.", "The magnetic orders were compared without spin–orbit coupling, which is strong on Ir, and can change which is lowest.", "r²SCAN can choose the wrong magnetic order, or give one to a crystal that really has none."], "caution": "The crystal's structure or ground state is in some doubt; see the notes after the results.", "values": {"band_gap_eV": 2.25, "gap_type": "direct", "valence_top_at": "zone-boundary point k = (0.5, 0, 0)", "conduction_bottom_at": "zone-boundary point k = (0.5, 0, 0)", "least_direct_gap_eV": 2.25, "band_gap_with_spin_orbit_eV": null, "sizes_of_the_largest_moments_within_atomic_spheres_μB": {"Ir": 0.51}}, "structure": {"cell": {"a": 4.885, "b": 6.348, "c": 5.75, "alpha": 74.63, "beta": 73.8, "gamma": 62}, "sites": [["Cs", "1a", 0, 0, 0], ["Ir", "1a", 0.5044, 0.4825, 0.4883], ["H", "1a", 0.8597, 0.6474, 0.6389], ["F", "1a", 0.0276, 0.7216, 0.5751], ["F", "1a", 0.3928, 0.4015, 0.2481], ["F", "1a", 0.4239, 0.244, 0.7435], ["F", "1a", 0.5881, 0.7318, 0.2508], ["F", "1a", 0.6428, 0.5812, 0.7244], ["F", "1a", 0.9339, 0.2493, 0.4162]], "relaxed_in": "r²SCAN", "starting_structure": "a calculated one from the Alexandria database"}, "ground_state": {"method": "r²SCAN", "program": "The DFT code, and the DFT code for spin–orbit coupling, in r²SCAN's locally collinear form", "energy_above_hull_meV_per_atom": 39, "band_gap_eV": 0.65, "band_gap_with_spin_orbit_eV": 0.82, "magnetic_order": "ferromagnetic", "kind_of_order_is_decided_in_this_method": false}, "notes_on_the_results": {"notes": ["Both edges belong to the minority spin.", "The conduction bands are as low at Γ, to within 0.01 eV.", "HSE06 with spin–orbit coupling isn't set up here for magnets. The change that the coupling makes in r²SCAN would leave a gap of 2.42 eV, but what it does to this partly filled shell there needn't hold in HSE06.", "The remaining notes are on the crystal's structure and ground state.", "The magnetic order is undecided, since the lowest states are too close to rank with confidence.", "Spin–orbit coupling takes the ground state's largest spin moment from 0.48 to 0.21 μB.", "The two runs' gaps are 0.85 eV with the coupling and 0.68 eV without it, and the gap that is given adds that change to the ground state's own. The spins' common axis was held where it started, and another may be lower in energy.", "With spin–orbit coupling, Ir's spin density can point many ways within each atom, and r²SCAN has no unique form for that. The run with it takes the locally collinear form, which follows the spin's direction at each point. The gap and Ir's spin can depend strongly on that choice, and on the code. The projected form, which is the DFT code's default and takes only the spin along one axis, tends to give narrower gaps, and the multicollinear form wider ones. None is known to be the most accurate."]}, "run_times": {"this_property": ["HSE06 single point with band energies (9 atoms, 60 k-points, bands at 7 k-points, spin-polarised): 39 s on 16 vCPUs (Intel Xeon)."]}}